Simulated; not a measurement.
{"formula": "ZrAg", "space_group": "P4/nmm", "property": "relaxed structure and ground state", "method": {"name": "RPBE", "program": "dft", "in_general": "The crystal is relaxed with density functional theory in a plane-wave PAW code, using RPBE, a GGA functional, with spin. DFT starts from a learned potential's guess (PET-MAD or PET-OMat) where that lies near the starting structure, and from the starting structure too where the guess goes far. A few collinear magnetic orders are tried wherever a moment survives, and the relaxation keeps the starting symmetry unless such an order lowers it. All this is at 0 K, for perfectly ordered crystals, without zero-point energy, spin–orbit coupling, a Hubbard U or long-range dispersion forces."}, "structure": {"origin_choice": 2, "cell": {"a": 3.524, "c": 6.719}, "sites": [["Zr", "2c", 0.25, 0.25, 0.1418], ["Ag", "2c", 0.25, 0.25, 0.6156]], "relaxed_in": "RPBE", "starting_structure": "a measured one from the Crystallography Open Database", "before_relaxation": {"space_group": "P4/nmm", "origin_choice": 2, "cell": {"a": 3.468, "c": 6.603}, "sites": [["Zr", "2c", 0.25, 0.25, 0.145], ["Ag", "2c", 0.25, 0.25, 0.605]]}}, "values": {"volume_Å3_per_atom": 20.87, "density_g_per_cm3": 7.92, "formation_energy_eV_per_atom": -0.118, "band_gap_eV": 0.0, "magnetic_order": "none"}, "measured": ["Measured at an unlisted temperature: a = 3.468 Å and c = 6.603 Å (Acta Chemica Scandinavica, 1952; COD 1509569). The relaxed volume is 5.1% larger. In the measured cell, the relaxed fractional coordinates put every atom within 0.07 Å of its measured place."], "notes_on_the_results": {"notes": ["Relaxed ZrAg: space group P4/nmm, 4 atoms in the primitive cell, 20.87 Å³ per atom, 7.92 g/cm³", "Neighbours: Zr has 6 Ag (4 at 2.98, 1 at 3.18 and 1 at 3.54 Å) and 8 Zr (4 at 3.14 and 4 at 3.52 Å). Ag has 4 Ag at 2.94 Å and 6 Zr (4 at 2.98, 1 at 3.18 and 1 at 3.54 Å) [4 more Ag at 3.52 Å].", "Formation energy: −0.118 eV per atom, from hcp Zr (space group P6_3/mmc) and fcc Ag (space group Fm-3m).", "Magnetism: no moments. No lower state came from starting with parallel or opposed spins.", "Band gap (RPBE): none, so it is a metal. The density of states at the Fermi level, averaged over about 0.1 eV, is 0.60 per eV per atom."]}, "run_times": {"this_calculation": ["RPBE single point, 12 runs: from 3 s (4 atoms, 400 k-points, light settings) to 11 s (8 atoms, 192 k-points, spin-polarised, light settings) on 4 vCPUs (AMD EPYC), summing to 77 s.", "RPBE relaxation, 2 runs (4 atoms): 7 s (486 k-points, 6 steps) and 22 s (2,366 k-points, 5 steps) on 4 vCPUs (AMD EPYC).", "RPBE single point with band energies (4 atoms, 512 k-points, bands at 242 k-points): 7 s on 4 vCPUs (AMD EPYC).", "Together these used 7.5 vCPU-minutes."]}}